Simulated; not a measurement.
{"formula": "Pd8CuGa2", "space_group": "Immm", "property": "electric field gradients and quadrupole couplings", "method": {"name": "r²SCAN", "program": "our DFT code", "known_error": "In our tests on 74 crystals, 83 quadrupole couplings of various elements lay typically 10% from the measured ones, and within 25% four times in five, though small ones can be far off."}, "notes": ["The gradients are for atoms at rest. Vzz is the tensor's principal value of largest size. A coupling is the size of eQVzz/h, for the isotope's tabulated quadrupole moment Q (Stone, IAEA, INDC(NDS)-0833, 2021). A site's number counts its element's sites in the structure's order."], "caution": "Some of these results are doubtful; see the notes after them.", "structure": {"cell": {"a": 4.053, "b": 6.939, "c": 11.562}, "sites": [["Pd", "4g", 0, 0.307, 0], ["Pd", "4i", 0, 0, 0.1439], ["Pd", "8l", 0, 0.2215, 0.3412], ["Cu", "2b", 0, 0.5, 0.5], ["Ga", "4j", 0.5, 0, 0.3052]], "relaxed_in": "r²SCAN", "starting_structure": "a calculated one from the Alexandria database"}, "values": {"sites": {"Pd1": {"Vzz_1e21_V_per_m2": -1.27, "asymmetry": 0.88, "isotope": "105Pd", "quadrupole_coupling_size_MHz": 20.3, "highest_NQR_line_MHz": 5.47}, "Pd2": {"Vzz_1e21_V_per_m2": -2.81, "asymmetry": 0.32, "isotope": "105Pd", "quadrupole_coupling_size_MHz": 44.8, "highest_NQR_line_MHz": 13.2}, "Pd3": {"Vzz_1e21_V_per_m2": 3.22, "asymmetry": 0.29, "isotope": "105Pd", "quadrupole_coupling_size_MHz": 51.5, "highest_NQR_line_MHz": 15.2}, "Cu": {"Vzz_1e21_V_per_m2": 1.63, "asymmetry": 0.15, "Vzz_axis": "along b", "isotope": "63Cu", "quadrupole_coupling_size_MHz": 8.69, "highest_NQR_line_MHz": 4.36}, "Ga": {"Vzz_1e21_V_per_m2": -1.16, "asymmetry": 0.76, "isotope": "69Ga", "quadrupole_coupling_size_MHz": 4.78, "highest_NQR_line_MHz": 2.61}}}, "ground_state": {"method": "r²SCAN", "program": "our DFT code", "energy_above_hull_meV_per_atom": 43, "magnetic_order": "none"}, "notes_on_the_results": {"notes": ["By Löwdin's projections, Cu's d orbitals hold 9.75 electrons, and dxy + dx²−y² − (dxz + dyz)/2 − dz² is +0.01, with z along the axis of Vzz. These counts move charge from anions to cations, so they compare only between sites with like neighbours, and to about 0.03 electron. A positive imbalance makes Vzz more positive, but uneven p orbitals, which aren't counted, often outweigh it.", "The gradient at Pd1, Pd2 and Pd3 is what is left of large parts that cancel. In our repeats of gradients over 0.3 × 10²¹ V/m² that passed our other checks, our DFT code's and VASP's sizes differed by over a quarter at 3 of 36 sites of Pd and 12 of 55 of Pt.", "At Pd1, Pd2, Pd3 and Ga, a coarser mesh of k-points may change the gradient by up to a quarter, or by 0.04 × 10²¹ V/m² where it is small.", "Where the asymmetry is near 1, Vzz's sign and axis say little."]}, "run_times": {"this_property": ["Our DFT code, r²SCAN single point with electric field gradients (11 atoms, 1,152 k-points): 30 s on 16 vCPUs (Intel Xeon).", "Our DFT code, r²SCAN single point with electric field gradients (11 atoms, 540 k-points): 45 s on 4 vCPUs (Intel Xeon).", "Our DFT code, r²SCAN single point (11 atoms, 540 k-points): 80 s on 4 vCPUs (Intel Xeon).", "Together these used 16 vCPU-minutes."]}}